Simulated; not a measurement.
{"formula": "HfTa5C6", "space_group": "C2/m", "property": "relaxed structure and formation energy", "method": {"name": "r²SCAN", "program": "dft", "known_error": "On alloys and other crystals with few anions or none in our tests, it missed measured formation enthalpies by 0.05 eV per atom and volumes by 1.5% on average. Its competing phases and elements may have used one too. Put on one zero, their energies agreed within 0.13 meV per atom in nine of ten, but about one magnetic run in fifty ended in another state."}, "notes": ["A learned potential took the relaxation's first steps, and DFT finished it. No distortion of lower symmetry was looked for, except any that an order of spins or orbitals brings, so the crystal may be unstable against one.", "The values with spin–orbit coupling rest on a further run, with no atom moved. All the others leave it out.", "The hull is built from a list of measured and predicted phases of these elements, in the same method. Most of those were relaxed by a learned potential and then loosely by DFT, which in a few left the potential's cell as it was.", "In our tests the cohesive energies of 22 transition metals missed by 0.4 eV per atom on average, and a compound carries its elements' errors in proportion.", "The states at the Fermi level are averaged over about 0.1 eV.", "A label such as Ta1 counts that element's sites, in the structure's order.", "The formation energy is relative to hcp Hf, bcc Ta and graphite.", "Our list of phases has no other structure of this formula, so none was compared."], "values": {"formation_energy_eV_per_atom": -0.771, "energy_above_hull_meV_per_atom": 0, "cohesive_energy_eV_per_atom": 8.42, "band_gap_eV": 0.0, "states_at_fermi_level_per_eV_per_atom": 0.29, "unenhanced_sommerfeld_coefficient_mJ_per_K2_per_mol_of_atoms": 0.69, "density_g_per_cm3": 14.15, "volume_Å3_per_atom": 11.29, "magnetic_order": "none", "formation_energy_with_spin_orbit_eV_per_atom": -0.764, "band_gap_with_spin_orbit_eV": 0.0, "states_at_fermi_level_with_spin_orbit_per_eV_per_atom": 0.29, "dimensions_of_bonding": 3, "is_polar": false, "nearest_neighbours_Å": {"Ta–C": 2.22, "Hf–C": 2.26}, "neighbours": {"Hf": "6 C (2 at 2.26 and 4 at 2.27 Å) and 12 Ta at 3.17 Å [HfC₆ octahedron]", "Ta1": "6 C (2 at 2.23 and 4 at 2.24 Å), 10 Ta (8 at 3.17 and 2 at 3.18 Å) and 2 Hf at 3.17 Å [TaC₆ octahedron]", "Ta2": "6 C (2 at 2.24 and 4 at 2.25 Å), 9 Ta (6 at 3.17 and 3 at 3.18 Å) and 3 Hf at 3.17 Å [TaC₆ octahedron]", "Ta3": "6 C (2 at 2.22 and 4 at 2.24 Å), 10 Ta (1 at 3.16, 4 at 3.17 and 5 at 3.18 Å) and 2 Hf at 3.17 Å [TaC₆ octahedron]", "C1": "5 Ta (1 at 2.23 and 4 at 2.24 Å) and 1 Hf at 2.26 Å", "C2": "5 Ta (1 at 2.22, 2 at 2.24 and 2 at 2.25 Å) and 1 Hf at 2.27 Å"}, "lowest_mixture_of_other_formulas": [{"formula": "TaC", "space_group": "Fm-3m", "share_of_atoms": 0.667, "formation_energy_eV_per_atom": -0.688, "structure_is_from": "the Materials Project"}, {"formula": "HfTaC2", "space_group": "R-3m", "share_of_atoms": 0.333, "formation_energy_eV_per_atom": -0.931, "structure_is_from": "the Materials Project"}], "energy_above_that_mixture_meV_per_atom": -2}, "structure": {"cell": {"a": 5.495, "b": 9.52, "c": 5.496, "beta": 109.46}, "sites": [["Hf", "2a", 0, 0, 0], ["Ta", "2d", 0, 0.5, 0.5], ["Ta", "4g", 0, 0.3332, 0], ["Ta", "4h", 0, 0.1658, 0.5], ["C", "4i", 0.2531, 0, 0.7494], ["C", "8j", 0.2472, 0.3317, 0.7463]], "relaxed_in": "r²SCAN", "before_relaxation": {"source": "a calculated one from the Alexandria database", "space_group": "C2/m", "cell": {"a": 5.523, "b": 9.555, "c": 5.516, "beta": 109.58}, "sites": [["Hf", "2a", 0, 0, 0], ["Ta", "2d", 0, 0.5, 0.5], ["Ta", "4g", 0, 0.3329, 0], ["Ta", "4h", 0, 0.1659, 0.5], ["C", "4i", 0.2531, 0, 0.7497], ["C", "8j", 0.2474, 0.3317, 0.7463]]}}, "notes_on_the_results": {"notes": ["The relaxed crystal is itself among the listed phases, one from Alexandria.", "No lower state came from starting with parallel spins."]}, "run_times": {"relaxation_and_ground_state": ["The learned potential PET-MAD, first guess at the structure, which DFT may not use (12 atoms): 17 s on 4 vCPUs (Intel Xeon).", "r²SCAN single point, 2 runs (12 atoms): 8 s (84 k-points, spin-polarised) and 8 s (294 k-points, light settings) on 4 vCPUs (AMD EPYC).", "r²SCAN single point, 3 runs (12 atoms): from 8 s (294 k-points, spin-polarised, light settings) to 9 s (9×9×9 k-mesh) on 16 vCPUs (AMD EPYC), summing to 25 s.", "r²SCAN relaxation, 2 runs (12 atoms): 11 s (288 k-points, 5 steps) and 15 s (9×9×9 k-mesh, 4 steps) on 16 vCPUs (AMD EPYC).", "r²SCAN single point with band energies (12 atoms, 288 k-points, bands at 476 k-points): 17 s on 16 vCPUs (AMD EPYC).", "r²SCAN single point with density of states (12 atoms, 135 k-points, 1,080-point k-mesh for the density of states): 9 s on 16 vCPUs (AMD EPYC).", "r²SCAN+SOC single point with density of states (12 atoms, 135 k-points, 1,080-point k-mesh for the density of states): 24 s on 16 vCPUs (AMD EPYC).", "Together these used 29 vCPU-minutes."]}}